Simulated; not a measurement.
{"material": "amorphous Hf₀.₆La₀.₄O₁.₈ on Si", "family": "amorphous insulators on silicon, germanium and other cubic channels", "design": {"channel": "Si", "host": "Hf", "guest": "La", "share": 0.4, "nitrogen": 0}, "what": "one periodic stack of amorphous Hf₀.₆La₀.₄O₁.₈ and Si(001), with two interfaces", "formula": "Hf24La16O88Si88", "method": "A stack is periodic, with two abrupt interfaces on Si(001), and has no native oxide, interlayer, hydrogen or fixed charge. The insulator has just enough extra anions to take the electrons of the faces' cut bonds. The insulator was melted and quenched between the faces by the learned potential PET-MAD, with every mass set to 25 u, under restraints that keep the channel whole, its back bonds free of anions, the anions apart and the film unpolarised. Then r²SCAN relaxed it for up to about eight steps at one k-point, with the channel's inner planes held, and lined up the two sides by the potentials at their atoms. The insulator's edges are medians over 6 cells of the glass alone, which PET-MAD quenched and r²SCAN relaxed. They are from PBE0 with 1/ε∞ of exact exchange, in one snapshot of PET-MAD's zero-point and 300 K vibrations. The channel's edges are HSE06's at r²SCAN's lattice, with the valence edge raised as spin–orbit coupling raises r²SCAN's. The code is our DFT code, but for the channel's lattice and spin–orbit shift and the glass's ε∞, which are VASP's.", "check_against_measurements": {"summary": "This method failed its check, against internal photoemission from one group on 12 channels and photoemission from seven groups on silicon. Between channels, a change in the insulator's conduction edge over the channel's valence edge was 0.68 eV off (root mean square), where 0.5 was allowed and predicting no change gives 0.70. A change of insulator was 0.69 eV off for electrons, against 0.64, and 0.87 for holes, against 0.92. Without silica, both were about twice as far off as predicting no change. Against internal photoemission, the conduction edges of insulators other than silica lay 0.5 eV too low on silicon, on average, and 0.5 eV too high on germanium. Barriers for holes were 0.7 eV too high on average, and Al₂O₃'s and HfO₂'s on silicon 0.9 to 2.3 eV too high. Nine of the alloy channels weren't compared, SiGe among them. The channel's gap, which the barrier for electrons subtracts, is unchecked, as are the density, the permittivity and the bonds.", "properties": {}}, "caveats": ["The potential feels no long-range field, and it sets where the ions near the interface end up, and so the interface's dipole. Melting eight pairs again in r²SCAN moved their mean barriers by up to 0.7 eV, and the standard errors leave that out.", "A stack has a gap if r²SCAN gives it over 0.3 eV at its one k-point. The others are averaged in, and the mean is unsound if they are the majority.", "By our own rule, a cell is partly crystallised if its cations' strongest Bragg peak is over half a perfect crystal's. Glassy ones have 0.15 to 0.4 of it, and some lie between.", "The hybrid's gaps of these glasses can miss those of real films by about 2 eV either way. Silica's is 9.9 eV against a measured 8.9 (Afanas'ev and Stesmans, 2000)."], "against_photoemission": "This very pair wasn't compared. In the check's HfO₂ on Si, the insulator's conduction edge over the channel's valence edge is 0.65 eV below the median of 3 series of measurements (whose values span 0.1 eV), and the barrier for holes is 1.12 eV above the median of 6 series of measurements (whose values span 0.6 eV). In the check's Hf₀.₇Si₀.₃O₂ on Si, the insulator's conduction edge over the channel's valence edge is 0.37 eV below the median of 2 series of measurements (whose values span 0.5 eV), and the barrier for holes is 1.20 eV above the median of 2 series of measurements (whose values span 0.6 eV). In the check's Hf₀.₉Si₀.₁O₂ on Si, the insulator's conduction edge over the channel's valence edge is 0.25 eV below one group's measured value, and the barrier for holes is 0.63 eV above one group's measured value. This design may miss by another amount.", "this_stack": {"electron_barrier_ev": 1.542, "hole_barrier_ev": 3.177, "r2scan_gap_at_one_k_point_ev": 1.255}, "mean_of_all_stacks": {"electron_barrier_ev": 1.727, "hole_barrier_ev": 2.992, "percent_with_a_gap": 100.0}, "partly_crystallised": false, "strongest_bragg_peak_of_the_cations": 0.238, "mean_atom_of_the_channel_faces": {"bonds_to_insulator_anions": 2.0, "bonds_to_insulator_cations": 0.0, "bonds_along_the_face": 0.0, "share_with_under_four_bonds": 0.0}, "largest_force_left_ev_angstrom": 0.079, "quench_ps": 13.8, "structure_from_learned_potential": {"lattice_angstrom": [[10.88, 0.0, 0.0], [0.0, 10.88, 0.0], [0.0, 0.0, 31.776]], "sites_fractional": [["Si", 0.024, 0.0237, 0.4234], ["Si", 0.24, 0.2231, 0.4252], ["Si", 0.0299, 0.5133, 0.4359], ["Si", 0.2261, 0.735, 0.4295], ["Si", 0.5421, 0.0027, 0.429], ["Si", 0.7376, 0.2237, 0.4298], ["Si", 0.5251, 0.534, 0.4312], ["Si", 0.7388, 0.7351, 0.4247], ["Si", 0.1317, 0.3767, 0.3876], ["Si", 0.3857, 0.1108, 0.3875], ["Si", 0.1244, 0.8715, 0.3841], ["Si", 0.3762, 0.6304, 0.3879], ["Si", 0.6296, 0.3785, 0.3905], ["Si", 0.8767, 0.1286, 0.3831], ["Si", 0.6359, 0.8727, 0.3809], ["Si", 0.8832, 0.6143, 0.3893], ["Si", 0.0037, 0.2561, 0.3427], ["Si", 0.2526, 0.9978, 0.3427], ["Si", 0.9954, 0.7474, 0.3432], ["Si", 0.2546, 0.5019, 0.3438], ["Si", 0.5015, 0.2524, 0.3454], ["Si", 0.7561, 0.0026, 0.3403], ["Si", 0.4986, 0.7507, 0.3423], ["Si", 0.7521, 0.4981, 0.3444], ["Si", 0.125, 0.125, 0.2996], ["Si", 0.375, 0.375, 0.2996], ["Si", 0.125, 0.625, 0.2996], ["Si", 0.375, 0.875, 0.2996], ["Si", 0.625, 0.125, 0.2996], ["Si", 0.875, 0.375, 0.2996], ["Si", 0.625, 0.625, 0.2996], ["Si", 0.875, 0.875, 0.2996], ["Si", 0.0, 0.0, 0.2568], ["Si", 0.25, 0.25, 0.2568], ["Si", 0.0, 0.5, 0.2568], ["Si", 0.25, 0.75, 0.2568], ["Si", 0.5, 0.0, 0.2568], ["Si", 0.75, 0.25, 0.2568], ["Si", 0.5, 0.5, 0.2568], ["Si", 0.75, 0.75, 0.2568], ["Si", 0.125, 0.375, 0.214], ["Si", 0.375, 0.125, 0.214], ["Si", 0.125, 0.875, 0.214], ["Si", 0.375, 0.625, 0.214], ["Si", 0.625, 0.375, 0.214], ["Si", 0.875, 0.125, 0.214], ["Si", 0.625, 0.875, 0.214], ["Si", 0.875, 0.625, 0.214], ["Si", 0.0, 0.25, 0.1712], ["Si", 0.25, 0.0, 0.1712], ["Si", 0.0, 0.75, 0.1712], ["Si", 0.25, 0.5, 0.1712], ["Si", 0.5, 0.25, 0.1712], ["Si", 0.75, 0.0, 0.1712], ["Si", 0.5, 0.75, 0.1712], ["Si", 0.75, 0.5, 0.1712], ["Si", 0.125, 0.125, 0.1284], ["Si", 0.375, 0.375, 0.1284], ["Si", 0.125, 0.625, 0.1284], ["Si", 0.375, 0.875, 0.1284], ["Si", 0.625, 0.125, 0.1284], ["Si", 0.875, 0.375, 0.1284], ["Si", 0.625, 0.625, 0.1284], ["Si", 0.875, 0.875, 0.1284], ["Si", 0.0045, 0.9984, 0.0866], ["Si", 0.2501, 0.2537, 0.0836], ["Si", 0.0044, 0.4982, 0.0828], ["Si", 0.2523, 0.75, 0.0828], ["Si", 0.4983, 0.9997, 0.0846], ["Si", 0.7506, 0.2512, 0.0853], ["Si", 0.5011, 0.4993, 0.0847], ["Si", 0.7531, 0.7455, 0.0872], ["Si", 0.1365, 0.3837, 0.0364], ["Si", 0.3737, 0.1249, 0.0403], ["Si", 0.1323, 0.8852, 0.0406], ["Si", 0.3773, 0.6212, 0.0394], ["Si", 0.6354, 0.3822, 0.0413], ["Si", 0.88, 0.1244, 0.0455], ["Si", 0.6299, 0.8701, 0.0455], ["Si", 0.8757, 0.6265, 0.0419], ["Si", 0.0153, 0.2357, 0.0027], ["Si", 0.2228, 0.0354, 0.9925], ["Si", 0.9832, 0.7757, 0.0042], ["Si", 0.2916, 0.4831, 0.9868], ["Si", 0.4927, 0.2691, 0.0024], ["Si", 0.7752, 0.9763, 0.0053], ["Si", 0.5272, 0.7285, 0.002], ["Si", 0.7396, 0.5261, 0.9941], ["O", 0.9343, 0.2564, 0.7823], ["Hf", 0.7313, 0.7386, 0.7449], ["O", 0.5203, 0.9257, 0.4725], ["La", 0.7889, 0.6196, 0.8477], ["La", 0.8209, 0.9801, 0.9006], ["Hf", 0.6298, 0.5242, 0.6483], ["Hf", 0.2755, 0.9389, 0.7894], ["O", 0.6533, 0.1652, 0.8562], ["O", 0.722, 0.6085, 0.6978], ["O", 0.8094, 0.2543, 0.4722], ["La", 0.4378, 0.6254, 0.7636], ["O", 0.3223, 0.5562, 0.8418], ["O", 0.3015, 0.4374, 0.651], ["O", 0.5369, 0.6672, 0.6284], ["O", 0.1185, 0.9979, 0.8159], ["Hf", 0.9361, 0.9008, 0.6874], ["Hf", 0.2209, 0.3226, 0.6032], ["La", 0.6096, 0.9521, 0.8172], ["O", 0.0764, 0.4896, 0.7097], ["O", 0.3948, 0.049, 0.8169], ["O", 0.3316, 0.2015, 0.6367], ["O", 0.0226, 0.9396, 0.9024], ["O", 0.5554, 0.8056, 0.7515], ["La", 0.8729, 0.2979, 0.6287], ["O", 0.1289, 0.5416, 0.7901], ["O", 0.2044, 0.9025, 0.572], ["O", 0.2326, 0.2972, 0.8271], ["O", 0.7043, 0.1568, 0.5968], ["O", 0.0423, 0.6074, 0.6066], ["O", 0.1614, 0.1606, 0.58], ["Hf", 0.5282, 0.1871, 0.6054], ["O", 0.1261, 0.331, 0.9044], ["O", 0.8382, 0.7736, 0.8957], ["Hf", 0.0236, 0.7446, 0.9031], ["Hf", 0.2395, 0.8118, 0.6904], ["O", 0.1298, 0.6255, 0.4431], ["O", 0.3518, 0.7843, 0.8135], ["O", 0.3471, 0.2966, 0.7399], ["O", 0.2932, 0.2604, 0.4721], ["O", 0.6202, 0.6515, 0.446], ["O", 0.3901, 0.3695, 0.9872], ["Hf", 0.2497, 0.0324, 0.6151], ["La", 0.4721, 0.2414, 0.8031], ["O", 0.2544, 0.4166, 0.5506], ["Hf", 0.8927, 0.8948, 0.5163], ["O", 0.3007, 0.6492, 0.7089], ["O", 0.7512, 0.896, 0.706], ["O", 0.7945, 0.3375, 0.6989], ["Hf", 0.9595, 0.9067, 0.7938], ["La", 0.8001, 0.1467, 0.7326], ["Hf", 0.0762, 0.7881, 0.6025], ["O", 0.3699, 0.904, 0.6524], ["O", 0.5487, 0.2184, 0.9583], ["O", 0.9313, 0.1966, 0.8817], ["O", 0.5486, 0.4494, 0.7084], ["O", 0.1281, 0.1273, 0.4393], ["O", 0.0774, 0.3814, 0.6328], ["O", 0.046, 0.7125, 0.9638], ["O", 0.6022, 0.0886, 0.7608], ["La", 0.4333, 0.7019, 0.8943], ["La", 0.5361, 0.9741, 0.7016], ["O", 0.9886, 0.4566, 0.4802], ["O", 0.6921, 0.3187, 0.7849], ["Hf", 0.4267, 0.3245, 0.6837], ["O", 0.9775, 0.0105, 0.738], ["O", 0.4201, 0.0264, 0.5842], ["O", 0.2939, 0.5186, 0.9364], ["La", 0.8907, 0.5511, 0.5525], ["O", 0.9069, 0.0356, 0.5557], ["Hf", 0.0315, 0.6335, 0.7454], ["La", 0.4988, 0.0093, 0.9406], ["La", 0.1337, 0.1093, 0.8854], ["Hf", 0.9474, 0.3856, 0.9106], ["O", 0.1525, 0.7863, 0.7664], ["O", 0.3185, 0.9456, 0.7296], ["O", 0.7854, 0.4749, 0.9485], ["O", 0.4705, 0.2553, 0.5487], ["O", 0.6376, 0.5891, 0.7793], ["O", 0.9182, 0.7875, 0.7427], ["La", 0.9839, 0.2317, 0.509], ["La", 0.6141, 0.3741, 0.9076], ["O", 0.8808, 0.8792, 0.9872], ["O", 0.776, 0.4873, 0.6152], ["O", 0.9716, 0.9887, 0.4698], ["O", 0.7803, 0.8034, 0.4692], ["O", 0.1108, 0.1333, 0.981], ["O", 0.4661, 0.7981, 0.9619], ["Hf", 0.2747, 0.4092, 0.8769], ["O", 0.7256, 0.8811, 0.5464], ["O", 0.5377, 0.3679, 0.6273], ["O", 0.6298, 0.121, 0.4395], ["O", 0.9057, 0.8478, 0.6244], ["O", 0.6193, 0.9248, 0.6263], ["O", 0.7715, 0.8076, 0.8041], ["O", 0.8044, 0.3917, 0.8666], ["O", 0.6254, 0.6244, 0.9834], ["Hf", 0.188, 0.6866, 0.8252], ["O", 0.2709, 0.8107, 0.4698], ["O", 0.5552, 0.8935, 0.8845], ["O", 0.2792, 0.0143, 0.9454], ["O", 0.6986, 0.6226, 0.5335], ["O", 0.5913, 0.5708, 0.879], ["O", 0.4686, 0.7952, 0.5451], ["O", 0.8649, 0.0669, 0.6581], ["Hf", 0.8149, 0.232, 0.8313], ["O", 0.9881, 0.5575, 0.8896], ["La", 0.3393, 0.951, 0.5147], ["Hf", 0.7858, 0.988, 0.6042], ["Hf", 0.3826, 0.3648, 0.5123], ["O", 0.8405, 0.0359, 0.8178], ["O", 0.5368, 0.1721, 0.673], ["Hf", 0.4785, 0.8256, 0.6077], ["O", 0.0629, 0.7289, 0.6861], ["O", 0.2042, 0.7418, 0.8847], ["O", 0.9914, 0.7691, 0.5434], ["O", 0.9235, 0.3431, 0.5602], ["O", 0.2364, 0.7167, 0.6315], ["O", 0.4301, 0.3209, 0.8763], ["O", 0.1223, 0.9397, 0.6535], ["Hf", 0.1538, 0.5539, 0.6563], ["Hf", 0.7272, 0.454, 0.7427], ["O", 0.9378, 0.297, 0.9654], ["La", 0.1298, 0.3327, 0.7662], ["Hf", 0.6245, 0.7641, 0.5115], ["O", 0.7104, 0.0212, 0.9618], ["O", 0.8692, 0.5611, 0.7655], ["O", 0.47, 0.4843, 0.4756], ["O", 0.0087, 0.7519, 0.8311]]}, "structure_after_r2scan": {"lattice_angstrom": [[10.88, 0.0, 0.0], [0.0, 10.88, 0.0], [0.0, 0.0, 31.776]], "sites_fractional": [["Si", 0.0191, 0.0237, 0.4238], ["Si", 0.2343, 0.2234, 0.4255], ["Si", 0.0239, 0.5133, 0.4355], ["Si", 0.221, 0.7324, 0.4287], ["Si", 0.5356, 0.0044, 0.4279], ["Si", 0.732, 0.2231, 0.4294], ["Si", 0.5181, 0.5343, 0.4306], ["Si", 0.7308, 0.7363, 0.4244], ["Si", 0.1269, 0.3763, 0.3877], ["Si", 0.3807, 0.1129, 0.3875], ["Si", 0.1198, 0.8714, 0.3844], ["Si", 0.372, 0.6301, 0.3871], ["Si", 0.6254, 0.3788, 0.3907], ["Si", 0.8731, 0.1287, 0.3833], ["Si", 0.631, 0.874, 0.3803], ["Si", 0.8784, 0.6156, 0.3897], ["Si", 0.0017, 0.2543, 0.3425], ["Si", 0.2502, 0.9967, 0.3428], ["Si", 0.9933, 0.7463, 0.3431], ["Si", 0.2519, 0.5001, 0.3434], ["Si", 0.5002, 0.2518, 0.3451], ["Si", 0.7548, 0.0017, 0.3401], ["Si", 0.4966, 0.7493, 0.3418], ["Si", 0.75, 0.4974, 0.3444], ["Si", 0.125, 0.125, 0.2996], ["Si", 0.375, 0.375, 0.2996], ["Si", 0.125, 0.625, 0.2996], ["Si", 0.375, 0.875, 0.2996], ["Si", 0.625, 0.125, 0.2996], ["Si", 0.875, 0.375, 0.2996], ["Si", 0.625, 0.625, 0.2996], ["Si", 0.875, 0.875, 0.2996], ["Si", 0.0, 0.0, 0.2568], ["Si", 0.25, 0.25, 0.2568], ["Si", 0.0, 0.5, 0.2568], ["Si", 0.25, 0.75, 0.2568], ["Si", 0.5, 0.0, 0.2568], ["Si", 0.75, 0.25, 0.2568], ["Si", 0.5, 0.5, 0.2568], ["Si", 0.75, 0.75, 0.2568], ["Si", 0.125, 0.375, 0.214], ["Si", 0.375, 0.125, 0.214], ["Si", 0.125, 0.875, 0.214], ["Si", 0.375, 0.625, 0.214], ["Si", 0.625, 0.375, 0.214], ["Si", 0.875, 0.125, 0.214], ["Si", 0.625, 0.875, 0.214], ["Si", 0.875, 0.625, 0.214], ["Si", 0.0, 0.25, 0.1712], ["Si", 0.25, 0.0, 0.1712], ["Si", 0.0, 0.75, 0.1712], ["Si", 0.25, 0.5, 0.1712], ["Si", 0.5, 0.25, 0.1712], ["Si", 0.75, 0.0, 0.1712], ["Si", 0.5, 0.75, 0.1712], ["Si", 0.75, 0.5, 0.1712], ["Si", 0.125, 0.125, 0.1284], ["Si", 0.375, 0.375, 0.1284], ["Si", 0.125, 0.625, 0.1284], ["Si", 0.375, 0.875, 0.1284], ["Si", 0.625, 0.125, 0.1284], ["Si", 0.875, 0.375, 0.1284], ["Si", 0.625, 0.625, 0.1284], ["Si", 0.875, 0.875, 0.1284], ["Si", 0.0017, 0.0003, 0.0865], ["Si", 0.2483, 0.2546, 0.0839], ["Si", 0.0032, 0.4987, 0.0832], ["Si", 0.2503, 0.7514, 0.0833], ["Si", 0.4962, 0.0008, 0.085], ["Si", 0.7494, 0.2516, 0.0858], ["Si", 0.4987, 0.5003, 0.085], ["Si", 0.7516, 0.7458, 0.0875], ["Si", 0.1332, 0.3831, 0.0367], ["Si", 0.369, 0.1244, 0.0405], ["Si", 0.128, 0.8841, 0.0409], ["Si", 0.3725, 0.622, 0.0399], ["Si", 0.631, 0.3802, 0.0423], ["Si", 0.8741, 0.124, 0.0451], ["Si", 0.625, 0.8697, 0.0465], ["Si", 0.8717, 0.6232, 0.0423], ["Si", 0.0097, 0.2367, 0.0034], ["Si", 0.2152, 0.035, 0.9936], ["Si", 0.9776, 0.7743, 0.0055], ["Si", 0.2864, 0.4825, 0.9881], ["Si", 0.4876, 0.2693, 0.0034], ["Si", 0.7681, 0.9745, 0.0059], ["Si", 0.5224, 0.7291, 0.003], ["Si", 0.7307, 0.5238, 0.9957], ["O", 0.909, 0.2614, 0.7821], ["Hf", 0.7015, 0.7417, 0.7451], ["O", 0.5087, 0.9268, 0.4711], ["La", 0.7636, 0.6232, 0.8489], ["La", 0.7999, 0.9844, 0.8987], ["Hf", 0.6048, 0.5306, 0.6478], ["Hf", 0.2456, 0.9419, 0.7881], ["O", 0.6314, 0.1657, 0.8572], ["O", 0.6956, 0.6128, 0.6979], ["O", 0.8017, 0.254, 0.4722], ["La", 0.4088, 0.6248, 0.763], ["O", 0.2961, 0.5588, 0.8413], ["O", 0.2763, 0.4443, 0.6505], ["O", 0.5127, 0.6742, 0.628], ["O", 0.0912, 0.003, 0.8163], ["Hf", 0.9059, 0.9042, 0.6865], ["Hf", 0.1997, 0.3308, 0.6016], ["La", 0.5805, 0.954, 0.8164], ["O", 0.0481, 0.4952, 0.7087], ["O", 0.3653, 0.0518, 0.8156], ["O", 0.3046, 0.2075, 0.636], ["O", 0.0015, 0.9431, 0.9036], ["O", 0.5259, 0.8093, 0.7515], ["La", 0.8461, 0.3035, 0.6278], ["O", 0.1001, 0.5474, 0.7896], ["O", 0.1821, 0.9088, 0.5696], ["O", 0.2109, 0.3011, 0.8266], ["O", 0.6804, 0.1631, 0.5965], ["O", 0.0123, 0.6153, 0.6065], ["O", 0.1384, 0.1704, 0.5775], ["Hf", 0.5042, 0.1917, 0.6051], ["O", 0.1054, 0.334, 0.9039], ["O", 0.8148, 0.776, 0.8976], ["Hf", 0.9997, 0.7474, 0.9044], ["Hf", 0.2129, 0.8194, 0.6873], ["O", 0.1268, 0.6223, 0.4434], ["O", 0.3216, 0.7881, 0.8125], ["O", 0.322, 0.3069, 0.7398], ["O", 0.2837, 0.2625, 0.4727], ["O", 0.612, 0.6527, 0.4449], ["O", 0.3929, 0.3757, 0.9861], ["Hf", 0.2249, 0.0394, 0.6121], ["La", 0.4444, 0.2443, 0.8024], ["O", 0.232, 0.4257, 0.5491], ["Hf", 0.8741, 0.9021, 0.5151], ["O", 0.2677, 0.658, 0.7096], ["O", 0.722, 0.9016, 0.7067], ["O", 0.7683, 0.34, 0.6992], ["Hf", 0.9342, 0.9078, 0.7932], ["La", 0.7738, 0.1484, 0.7324], ["Hf", 0.0508, 0.7951, 0.6007], ["O", 0.3451, 0.9083, 0.6502], ["O", 0.5424, 0.2166, 0.9591], ["O", 0.9084, 0.1988, 0.8813], ["O", 0.5228, 0.4541, 0.7085], ["O", 0.1248, 0.1252, 0.4402], ["O", 0.0542, 0.3865, 0.631], ["O", 0.0358, 0.7127, 0.964], ["O", 0.573, 0.0922, 0.7602], ["La", 0.4068, 0.7051, 0.8959], ["La", 0.5079, 0.9771, 0.7007], ["O", 0.9792, 0.4585, 0.4799], ["O", 0.665, 0.3223, 0.7854], ["Hf", 0.4005, 0.3303, 0.6827], ["O", 0.9524, 0.0114, 0.737], ["O", 0.3972, 0.0351, 0.5827], ["O", 0.2812, 0.5185, 0.9375], ["La", 0.8681, 0.5543, 0.5507], ["O", 0.8876, 0.0422, 0.5551], ["Hf", 0.0034, 0.6385, 0.7443], ["La", 0.4859, 0.01, 0.9407], ["La", 0.1129, 0.1127, 0.8856], ["Hf", 0.9253, 0.3872, 0.9112], ["O", 0.1159, 0.7942, 0.7688], ["O", 0.2873, 0.95, 0.7282], ["O", 0.7711, 0.4699, 0.9497], ["O", 0.4477, 0.2695, 0.5505], ["O", 0.6092, 0.5921, 0.7795], ["O", 0.8878, 0.7896, 0.7419], ["La", 0.9734, 0.2345, 0.5099], ["La", 0.5908, 0.3768, 0.9081], ["O", 0.8746, 0.8772, 0.9896], ["O", 0.7509, 0.4926, 0.615], ["O", 0.9665, 0.9908, 0.4706], ["O", 0.7677, 0.8073, 0.4689], ["O", 0.1052, 0.1346, 0.9817], ["O", 0.4598, 0.7979, 0.9629], ["Hf", 0.2532, 0.4118, 0.8766], ["O", 0.7056, 0.8894, 0.5451], ["O", 0.5133, 0.3736, 0.6281], ["O", 0.6263, 0.1188, 0.4402], ["O", 0.88, 0.8535, 0.6232], ["O", 0.5961, 0.9307, 0.6252], ["O", 0.7447, 0.8093, 0.8043], ["O", 0.7802, 0.3945, 0.8669], ["O", 0.6205, 0.6248, 0.9851], ["Hf", 0.16, 0.6905, 0.8254], ["O", 0.2639, 0.8069, 0.4697], ["O", 0.5281, 0.8937, 0.8834], ["O", 0.2686, 0.0111, 0.9461], ["O", 0.6773, 0.6306, 0.5333], ["O", 0.5667, 0.575, 0.8811], ["O", 0.4511, 0.8029, 0.5437], ["O", 0.8377, 0.0707, 0.6579], ["Hf", 0.7894, 0.236, 0.8312], ["O", 0.9642, 0.5598, 0.8905], ["La", 0.3215, 0.9561, 0.5116], ["Hf", 0.762, 0.9941, 0.6022], ["Hf", 0.3646, 0.3755, 0.5121], ["O", 0.8143, 0.0394, 0.8161], ["O", 0.5083, 0.1755, 0.6725], ["Hf", 0.4566, 0.8316, 0.6059], ["O", 0.0356, 0.7376, 0.6857], ["O", 0.1795, 0.7411, 0.885], ["O", 0.9682, 0.7738, 0.5422], ["O", 0.9016, 0.3471, 0.5598], ["O", 0.2086, 0.7204, 0.63], ["O", 0.4074, 0.3222, 0.8764], ["O", 0.0979, 0.9459, 0.6506], ["Hf", 0.1254, 0.5584, 0.6551], ["Hf", 0.7005, 0.4568, 0.7426], ["O", 0.9319, 0.299, 0.9663], ["La", 0.1038, 0.3387, 0.7661], ["Hf", 0.606, 0.7719, 0.5098], ["O", 0.7007, 0.0166, 0.9624], ["O", 0.8422, 0.5639, 0.7653], ["O", 0.4593, 0.4886, 0.4751], ["O", 0.9809, 0.7569, 0.8331]]}, "definitions": "The barrier for holes is the channel's valence edge less the insulator's, and that for electrons is the insulator's conduction edge less the channel's. By our own rule, the glass's valence edge passes over one filled level for every 20 anions, which in oxides usually puts it 0.2 to 0.7 eV under the highest, and with nitrogen can put it further. Its conduction edge passes over up to as many empty levels that are spread over fewer than ten atoms.", "run_times": ["r²SCAN and HSE06 on the channel's crystal in our DFT code (8 atoms): 26 s on 16 vCPUs (Intel Xeon).", "melt, quench and vibrations of the glass with PET-MAD, 6 runs (98 atoms): 1,473 to 1,861 s each on 4 vCPUs (AMD EPYC).", "r²SCAN relaxation of the glass in our DFT code, 6 runs (98 atoms): 194 to 507 s each on 16 vCPUs (AMD EPYC, Intel Xeon).", "levels of the glass in our DFT code, once with HSE06 and twice with dielectric-dependent PBE0, 6 runs (98 atoms): 481 to 1,260 s each on 16 vCPUs (AMD EPYC, Intel Xeon).", "melt and quench of the insulator on the channel with PET-MAD, 10 runs (216 atoms): 485 to 1,063 s each on 16 vCPUs (AMD EPYC, Intel Xeon).", "r²SCAN relaxation of the stack in our DFT code, 10 runs (216 atoms): 216 to 613 s each on 16 vCPUs (Intel Xeon)."]}